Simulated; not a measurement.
{"material": "amorphous Hf₇₅Sr₂₅ oxynitride with 27% N", "family": "amorphous high-κ oxides", "design": {"base": "Hf", "second": "Sr", "second_percent": 25, "third": null, "third_percent": 0, "fourth": null, "fourth_percent": 0, "nitrogen": 27}, "nominal_atomic_percent": {"Hf": 29.51, "N": 16.38, "O": 44.28, "Sr": 9.84}, "method": "One cell of this glass, which learned potentials quenched from the melt and DFT then relaxed. One cell's values scatter about the glass's. Springs kept the hot anions from pairing. So fast a quench leaves more disorder than a real glass has, and the composition may really crystallise or unmix. VASP then calculated the cells in r²SCAN+rVV10 at one k-point, without spin. A cell counts as relaxed if no force is over 0.15 eV/Å. A learned potential proposes how the ions follow a strain or a field, and directions in which it slides are pinned. That can leave one cell's modulus a fifth too high. The moduli are Voigt's averages, an upper bound. Neighbours are counted within 1.32 times the cation's usual distance to its three nearest anions, and their means are over the cations. The mean bond length averages each kind of bond's median. The formation energy is from the elements' crystals and molecules, whose runs had their own cutoff and k-meshes, with no correction. The electrons' responses are plain r²SCAN's. The spectrum is of independent electrons on a finer mesh, with the empty bands raised by HSE06's shift. Tauc's line is fitted where α is 30,000 to 200,000 per cm, and no gap is given where it ends well below the cells' lowest transitions. The index is at 633 nm, from ε∞ in a finite field, with that spectrum's dispersion.", "check_against_measurements": {"summary": "Against measurements on dense films and bulk glasses of oxides and oxynitrides, this method's mean error, and its root-mean-square error in a change, were: density 1% low and 5% (45 cases); Young's modulus 18% low and 21% (29 cases); index 1% high and 3% (34 cases); dielectric constant κ 3% low and 37% (76 cases); Tauc gap 13% low and 23% (31 cases, and 1 with no value). Over amorphous materials of all sorts, they were 1% high and 2% for 50 bond lengths, and 1% high and 13% for 53 coordination numbers. No formation energy or thermal conductivity was compared.", "properties": {"density": {"bar": "met", "least_change_taken_as_resolved": "12%"}, "Young's modulus": {"bar": "missed, with an error in a change of 21% (23% among films), against a bar of 11% and 64% for predicting no change", "least_change_taken_as_resolved": "26%"}, "refractive index": {"bar": "missed, with an error in a change of 4.1% among films, against a bar of 3.5% and 19% for predicting no change", "least_change_taken_as_resolved": "7%"}, "dielectric constant κ": {"bar": "missed, with an error in a change of 37% (45% among films), against a bar of 15% and 90% for predicting no change", "least_change_taken_as_resolved": "57%"}, "Tauc gap": {"bar": "missed, with an error in a change of 23%, against a bar of 9% and 39% for predicting no change", "least_change_taken_as_resolved": "26%"}, "mean bond length": {"bar": "missed, with an error in a change of 2.7% among films, against a bar of 2% and 22% for predicting no change", "least_change_taken_as_resolved": "4%"}, "mean coordination number": {"bar": "missed, with an error in a change of 13% (15% among films), against a bar of 10% and 69% for predicting no change", "least_change_taken_as_resolved": "17%"}}}, "atoms_in_the_cell": {"Hf": 29, "N": 16, "O": 44, "Sr": 10}, "density_g_per_cm3": 7.857, "youngs_modulus_gpa": 108.115, "mean_coordination": 5.744, "mean_bond_length_angstrom": 2.236, "formation_energy_ev_per_atom": -3.057, "static_dielectric_constant": 14.819, "refractive_index": 2.11, "tauc_gap_ev": 4.0, "bulk_modulus_gpa": 96.127, "shear_modulus_gpa": 41.185, "electronic_dielectric_constant": 4.257, "hse06_gap_between_levels_at_gamma_ev": 3.699, "failures": [], "structure_from_the_learned_potential": {"cubic_cell_side_angstrom": 11.408, "positions_angstrom": {"Hf": [[8.72, 11.305, 1.717], [3.842, 2.046, 4.091], [7.438, 9.352, 4.465], [11.375, 0.731, 0.257], [8.26, 2.705, 7.434], [5.869, 0.245, 10.829], [0.376, 6.255, 9.39], [2.631, 10.652, 0.794], [1.805, 7.162, 1.53], [2.536, 8.815, 7.717], [5.776, 0.03, 2.915], [5.089, 6.676, 9.519], [4.057, 5.683, 4.151], [0.668, 1.286, 3.534], [9.324, 0.504, 5.191], [1.151, 7.078, 4.628], [11.166, 3.107, 9.026], [10.452, 3.812, 0.859], [11.021, 9.912, 3.252], [0.882, 0.487, 6.557], [8.07, 2.742, 10.747], [7.12, 6.231, 4.243], [6.025, 7.723, 6.863], [7.401, 8.724, 9.948], [8.891, 11.294, 8.72], [1.507, 4.259, 2.683], [5.422, 3.521, 9.111], [2.48, 0.712, 9.181], [8.607, 5.815, 9.86]], "N": [[6.149, 2.252, 10.783], [2.548, 10.857, 7.58], [9.221, 1.883, 9.233], [7.624, 11.403, 3.851], [0.231, 2.673, 11.136], [10.121, 0.499, 3.185], [1.824, 5.137, 4.441], [6.955, 10.752, 9.384], [5.333, 6.482, 5.433], [0.925, 11.257, 1.905], [6.993, 7.083, 8.721], [1.252, 11.117, 10.566], [6.735, 11.029, 1.113], [0.492, 8.012, 2.877], [4.33, 8.026, 8.094], [1.055, 1.807, 8.138]], "O": [[5.629, 5.496, 2.881], [10.932, 6.646, 5.501], [5.603, 9.51, 3.519], [5.384, 5.059, 10.689], [8.504, 4.541, 0.313], [2.84, 5.332, 1.623], [5.665, 8.157, 10.835], [2.417, 2.453, 2.648], [2.906, 8.697, 0.881], [0.937, 8.049, 8.598], [10.481, 4.862, 10.335], [8.566, 2.506, 5.418], [9.948, 3.832, 7.535], [7.845, 7.514, 5.688], [8.582, 7.46, 11.079], [9.019, 2.095, 1.088], [0.886, 10.761, 4.664], [2.127, 8.279, 5.885], [9.202, 9.323, 9.016], [5.462, 2.117, 2.773], [9.665, 11.184, 11.185], [7.616, 4.118, 9.172], [10.467, 11.074, 7.058], [6.361, 9.561, 6.176], [4.739, 0.454, 4.84], [3.89, 2.195, 8.844], [9.526, 9.713, 4.786], [4.216, 3.757, 4.916], [3.76, 11.257, 2.32], [1.124, 4.664, 8.554], [8.066, 0.605, 7.023], [0.814, 7.071, 11.179], [0.073, 5.367, 1.701], [3.886, 11.399, 10.729], [11.21, 3.058, 2.789], [4.481, 5.074, 8.28], [9.553, 9.484, 1.87], [6.253, 2.698, 7.475], [9.973, 6.656, 8.691], [8.593, 5.052, 3.732], [2.151, 1.607, 5.178], [11.048, 1.679, 5.344], [7.488, 7.763, 3.073], [3.186, 7.372, 3.332]], "Sr": [[3.295, 9.824, 4.363], [9.987, 8.332, 6.873], [4.762, 3.807, 1.135], [2.761, 3.713, 7.036], [5.303, 7.926, 1.756], [10.911, 9.096, 10.651], [5.581, 0.286, 7.108], [10.465, 4.272, 5.225], [9.53, 6.973, 1.982], [7.762, 2.857, 3.212]]}}, "structure_relaxed_by_dft": {"cubic_cell_side_angstrom": 11.384, "positions_angstrom": {"Hf": [[8.706, 11.284, 1.698], [3.844, 2.001, 4.05], [7.399, 9.333, 4.456], [11.35, 0.703, 0.183], [8.254, 2.709, 7.392], [5.837, 0.275, 10.78], [0.337, 6.23, 9.378], [2.623, 10.615, 0.82], [1.799, 7.133, 1.547], [2.496, 8.822, 7.769], [5.757, 0.015, 2.85], [5.046, 6.701, 9.544], [4.069, 5.641, 4.165], [0.681, 1.259, 3.493], [9.287, 0.512, 5.153], [1.173, 7.058, 4.651], [11.156, 3.105, 8.984], [10.457, 3.795, 0.849], [10.993, 9.86, 3.247], [0.87, 0.473, 6.515], [8.077, 2.761, 10.716], [7.13, 6.211, 4.287], [5.996, 7.736, 6.881], [7.358, 8.755, 9.979], [8.888, 11.279, 8.693], [1.521, 4.235, 2.674], [5.44, 3.547, 9.063], [2.48, 0.723, 9.149], [8.534, 5.827, 9.875]], "N": [[6.158, 2.277, 10.755], [2.57, 10.865, 7.535], [9.224, 1.9, 9.201], [7.604, 11.374, 3.783], [0.254, 2.656, 11.083], [10.104, 0.484, 3.181], [1.817, 5.098, 4.45], [6.917, 10.758, 9.327], [5.331, 6.458, 5.455], [0.883, 11.215, 1.859], [6.944, 7.09, 8.753], [1.255, 11.032, 10.504], [6.724, 10.973, 1.05], [0.469, 7.965, 2.887], [4.299, 8.029, 8.098], [1.082, 1.82, 8.088]], "O": [[5.658, 5.45, 2.917], [10.919, 6.624, 5.521], [5.59, 9.479, 3.477], [5.481, 5.083, 10.674], [8.496, 4.544, 0.352], [2.88, 5.334, 1.652], [5.61, 8.186, 10.849], [2.427, 2.441, 2.595], [2.909, 8.663, 0.905], [0.872, 8.041, 8.603], [10.433, 4.836, 10.308], [8.548, 2.507, 5.364], [9.947, 3.822, 7.478], [7.809, 7.51, 5.728], [8.541, 7.472, 11.095], [9.026, 2.065, 1.068], [0.888, 10.703, 4.641], [2.108, 8.264, 5.942], [9.149, 9.304, 9.011], [5.449, 2.094, 2.706], [9.617, 11.156, 11.089], [7.621, 4.107, 9.132], [10.436, 11.04, 7.048], [6.279, 9.568, 6.142], [4.788, 0.461, 4.825], [3.954, 2.156, 8.809], [9.483, 9.688, 4.768], [4.217, 3.717, 4.884], [3.691, 11.241, 2.393], [1.125, 4.663, 8.533], [8.045, 0.626, 7.001], [0.831, 7.036, 11.16], [0.11, 5.349, 1.687], [3.85, 0.056, 10.762], [11.195, 3.035, 2.751], [4.402, 5.076, 8.328], [9.559, 9.466, 1.817], [6.248, 2.777, 7.396], [9.899, 6.655, 8.704], [8.615, 5.061, 3.722], [2.155, 1.551, 5.118], [11.033, 1.664, 5.315], [7.482, 7.732, 3.098], [3.155, 7.344, 3.388]], "Sr": [[3.358, 9.802, 4.472], [9.964, 8.313, 6.884], [4.751, 3.793, 1.098], [2.756, 3.716, 7.016], [5.294, 7.842, 1.784], [10.836, 9.035, 10.665], [5.555, 0.337, 7.102], [10.473, 4.244, 5.188], [9.503, 6.941, 1.985], [7.725, 2.896, 3.172]]}}, "run_times": ["melt and quench on the learned potential PET-MAD-S 1.6 (with VASP's single points, to correct its pressure), 6 runs (97 to 99 atoms): 7,603 to 8,897 s each on 4 vCPUs (AMD EPYC).", "r²SCAN+rVV10 relaxation in VASP, 6 runs (97 to 99 atoms): 556 to 1,412 s each on 16 vCPUs (AMD EPYC).", "r²SCAN response to a field in VASP, 4 runs (97 to 99 atoms): 2,106 to 3,141 s each on 16 vCPUs (AMD EPYC).", "r²SCAN+rVV10 force constants in VASP, 4 runs (97 to 99 atoms): 1,042 to 2,688 s each on 16 vCPUs (AMD EPYC).", "r²SCAN+rVV10 elastic constants in VASP, 6 runs (97 to 99 atoms): 841 to 2,554 s each on 16 vCPUs (AMD EPYC, Intel Xeon).", "HSE06 levels in VASP, 4 runs (97 to 99 atoms): 260 to 483 s each on 16 vCPUs (AMD EPYC, Intel Xeon).", "r²SCAN optical spectrum in VASP, 4 runs (97 to 99 atoms): 613 to 1,167 s each on 16 vCPUs (AMD EPYC)."]}